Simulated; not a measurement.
{"formula": "AgAl5", "space_group": "P-3m1", "property": "electric field gradients and quadrupole couplings", "method": {"name": "r²SCAN", "program": "dft", "known_error": "In our tests on 74 crystals, 83 quadrupole couplings of various elements lay typically 10% from the measured ones, and within 25% four times in five, though small ones can be far off."}, "notes": ["The gradients are for atoms at rest. Vzz is the tensor's principal value of largest size. A coupling is the size of eQVzz/h, for the isotope's tabulated quadrupole moment Q (Stone, IAEA, INDC(NDS)-0833, 2021). A site's number counts its element's sites in the structure's order."], "caution": "Some of these results are doubtful; see the notes after them.", "structure": {"cell": {"a": 2.865, "c": 13.634}, "sites": [["Ag", "1a", 0, 0, 0], ["Al", "1b", 0, 0, 0.5], ["Al", "2d", "1/3", "2/3", 0.1669], ["Al", "2d", "1/3", "2/3", 0.6672]], "relaxed_in": "r²SCAN", "starting_structure": "a calculated one from the Alexandria database"}, "values": {"sites": {"Ag": {"Vzz_1e21_V_per_m2": 0.33, "asymmetry": 0.0}, "Al1": {"Vzz_1e21_V_per_m2": -0.09, "asymmetry": 0.0, "Vzz_axis": "along c", "isotope": "27Al", "quadrupole_coupling_size_MHz": 0.314, "highest_NQR_line_MHz": 0.094}, "Al2": {"Vzz_1e21_V_per_m2": -0.36, "asymmetry": 0.0, "Vzz_axis": "along c", "isotope": "27Al", "quadrupole_coupling_size_MHz": 1.27, "highest_NQR_line_MHz": 0.381}, "Al3": {"Vzz_1e21_V_per_m2": -0.38, "asymmetry": 0.0, "Vzz_axis": "along c", "isotope": "27Al", "quadrupole_coupling_size_MHz": 1.35, "highest_NQR_line_MHz": 0.406}}}, "ground_state": {"method": "r²SCAN", "program": "dft", "energy_above_hull_meV_per_atom": 15, "magnetic_order": "none"}, "notes_on_the_results": {"notes": ["At Al1, a coarser mesh of k-points changes the gradient by 31%.", "By Löwdin's projections, Al1's p orbital along the axis of Vzz holds 0.68 electrons, and the two across it 0.68 each on average; Al2's p orbital along the axis of Vzz holds 0.83 electrons, and the two across it 0.71 each on average; Al3's p orbital along the axis of Vzz holds 0.69 electrons, and the two across it 0.68 each on average. These counts move charge from anions to cations, so they compare only between sites with like neighbours, and to about 0.03 electron. In our tests an imbalance of under 0.2 electron followed the gradient poorly.", "At Ag, a coarser mesh of k-points may change the gradient by up to a quarter, or by 0.04 × 10²¹ V/m² where it is small."]}, "run_times": {"this_property": ["r²SCAN single point with electric field gradients (6 atoms, 4,500 k-points): 6 s on 16 vCPUs (AMD EPYC).", "r²SCAN single point with electric field gradients (6 atoms, 2,420 k-points): 9 s on 4 vCPUs (AMD EPYC).", "r²SCAN single point (6 atoms, 972 k-points): 7 s on 4 vCPUs (AMD EPYC).", "Together these used 2.7 vCPU-minutes."]}}